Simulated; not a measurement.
{"formula": "Ti3Se4", "space_group": "P6_3/m", "property": "a calculation that gave no result", "of": {"calculation": "quasi-harmonic phonons", "settings": {"functional": "r2SCAN", "axes": true}}, "method": {"name": "quasi-harmonic phonons, for the crystal as relaxed in r²SCAN", "program": "dft"}, "notes": ["The remaining notes are on the crystal's structure and ground state.", "Without a U, r²SCAN can turn an insulating sulfide or selenide with moments into a metal, as r²SCAN did GaV₄S₈ in our tests, though most such metals had no gap in HSE06 either."], "caution": "Some of these results are doubtful; see the notes after them.", "structure": {"cell": {"a": 9.889, "c": 3.606}, "sites": [["Ti", "6h", 0.4881, 0.1279, 0.25], ["Se", "2c", "1/3", "2/3", 0.25], ["Se", "6h", 0.3506, 0.3018, 0.25]], "relaxed_in": "r²SCAN", "starting_structure": "a calculated one from the Materials Project"}, "ground_state": {"method": "r²SCAN", "program": "dft", "energy_above_hull_meV_per_atom": 0, "magnetic_order": "ferrimagnetic", "kind_of_order_is_decided_in_this_method": false}, "notes_on_the_results": {"notes": ["The expansion isn't settled, since in at least one of its runs a moment ended 0.5 μB from its value in the relaxed crystal, because either the moments are delicate or that run settled in another magnetic state.", "The remaining notes are on the crystal's structure and ground state.", "Only some starts reach its moments, and DFT often gives such a metal moments that the real one lacks, so this one's may not be real.", "In its magnetic order, a distortion strains the crystal by up to 0.3% and shifts atoms by up to 0.02 Å, which is averaged out in the structure that is given."]}, "run_times": {"this_calculation": ["The learned potential PET-OMat, relaxation, and quasi-harmonic phonons in supercells (14-atom unit cell): 80 s on 4 vCPUs (Intel Xeon).", "r²SCAN single point, 37 runs (14 atoms, 144 k-points, spin-polarised): 31 to 61 s each on 16 vCPUs (AMD EPYC), summing to 26 min.", "Together these used 7.2 vCPU-hours."]}}